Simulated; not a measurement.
{"formula": "BaAl2SiS6", "space_group": "P1", "property": "electric field gradients and quadrupole couplings", "method": {"name": "r²SCAN", "program": "dft", "known_error": "In our tests on 74 crystals, 83 quadrupole couplings of various elements lay typically 10% from the measured ones, and within 25% four times in five, though small ones can be far off."}, "notes": ["The gradients are for atoms at rest. Vzz is the tensor's principal value of largest size. A coupling is the size of eQVzz/h, for the isotope's tabulated quadrupole moment Q (Stone, IAEA, INDC(NDS)-0833, 2021). A site's number counts its element's sites in the structure's order.", "The remaining notes are on the crystal's structure and ground state.", "The gap in r²SCAN is typically 20 to 30% too narrow, by our tests."], "caution": "Some of these results are doubtful; see the notes after them.", "values": {"sites": {"Ba": {"Vzz_1e21_V_per_m2": -1.62, "asymmetry": 0.95, "isotope": "137Ba", "quadrupole_coupling_size_MHz": 9.24, "highest_NQR_line_MHz": 5.27}, "Al1": {"Vzz_1e21_V_per_m2": -1.13, "asymmetry": 0.31, "Vzz_axis": "at 29° to its shortest bond (to S)", "isotope": "27Al", "quadrupole_coupling_size_MHz": 4.0, "highest_NQR_line_MHz": 1.18}, "Al2": {"Vzz_1e21_V_per_m2": -1.28, "asymmetry": 0.86, "Vzz_axis": "at 32° to its shortest bond (to S)", "isotope": "27Al", "quadrupole_coupling_size_MHz": 4.52, "highest_NQR_line_MHz": 1.22}, "Si": {"Vzz_1e21_V_per_m2": 0.63, "asymmetry": 0.32}, "S1": {"Vzz_1e21_V_per_m2": 10.1, "asymmetry": 0.64, "isotope": "33S", "quadrupole_coupling_size_MHz": 16.9, "highest_NQR_line_MHz": 9.01}, "S2": {"Vzz_1e21_V_per_m2": 10.1, "asymmetry": 0.66, "isotope": "33S", "quadrupole_coupling_size_MHz": 17.0, "highest_NQR_line_MHz": 9.09}, "S3": {"Vzz_1e21_V_per_m2": 9.62, "asymmetry": 0.88, "isotope": "33S", "quadrupole_coupling_size_MHz": 16.1, "highest_NQR_line_MHz": 9.06}, "S4": {"Vzz_1e21_V_per_m2": 5.65, "asymmetry": 0.74, "isotope": "33S", "quadrupole_coupling_size_MHz": 9.48, "highest_NQR_line_MHz": 5.15}, "S5": {"Vzz_1e21_V_per_m2": 10.4, "asymmetry": 0.69, "isotope": "33S", "quadrupole_coupling_size_MHz": 17.4, "highest_NQR_line_MHz": 9.36}, "S6": {"Vzz_1e21_V_per_m2": -6.11, "asymmetry": 0.75, "isotope": "33S", "quadrupole_coupling_size_MHz": 10.2, "highest_NQR_line_MHz": 5.58}}}, "structure": {"cell": {"a": 6.157, "b": 6.241, "c": 6.398, "alpha": 99.28, "beta": 103.82, "gamma": 98.17}, "sites": [["Ba", "1a", 0, 0, 0], ["Al", "1a", 0.5247, 0.3865, 0.8238], ["Al", "1a", 0.7869, 0.5255, 0.4163], ["Si", "1a", 0.3699, 0.8133, 0.556], ["S", "1a", 0.1092, 0.5936, 0.2998], ["S", "1a", 0.2458, 0.1172, 0.5817], ["S", "1a", 0.4219, 0.7231, 0.8681], ["S", "1a", 0.5653, 0.2629, 0.1372], ["S", "1a", 0.6788, 0.858, 0.4637], ["S", "1a", 0.8582, 0.4332, 0.7454]], "relaxed_in": "r²SCAN", "starting_structure": "a guess, made by putting other elements into another crystal's structure, and relaxing or resizing it with learned potentials"}, "ground_state": {"method": "r²SCAN", "program": "dft", "energy_above_hull_meV_per_atom": 0, "magnetic_order": "none"}, "notes_on_the_results": {"notes": ["By Löwdin's projections, Al1's p orbital along the axis of Vzz holds 0.55 electrons, and the two across it 0.54 each on average; Al2's p orbital along the axis of Vzz holds 0.57 electrons, and the two across it 0.53 each on average. These counts move charge from anions to cations, so they compare only between sites with like neighbours, and to about 0.03 electron. In our tests an imbalance of under 0.2 electron followed the gradient poorly.", "Where the asymmetry is near 1, Vzz's sign and axis say little."]}, "run_times": {"this_property": ["r²SCAN single point with electric field gradients (10 atoms, 180 k-points): 8 s on 16 vCPUs (AMD EPYC).", "r²SCAN single point (10 atoms, 180 k-points): 9 s on 16 vCPUs (AMD EPYC).", "Together these used 4.5 vCPU-minutes."]}}